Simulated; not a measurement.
{"formula": "Mg14CdZnO16", "space_group": "Pmmm", "property": "Seebeck coefficient against doping and temperature", "of": {"carriers": "electrons"}, "method": {"name": "Boltzmann equation at a constant relaxation time, on HSE06's bands with spin–orbit coupling, as our own script fitted them to its levels and r²SCAN's", "program": "The DFT code and BoltzTraP2 26.3.1", "known_error": "In our only tests with gaps over 1 eV in r²SCAN, on three oxides and TiCoSb, whose gaps reach 2.2 eV, it fell short of all 14 measured coefficients, typically by a third. Our checks add no k-points between the lines that a note describes, so a value can occasionally be off by several times what they show, above all where many bands cross near an edge, as in a supercell."}, "notes": ["But for a few atoms, the crystal's cell is nearly 16 copies of a smaller one. The smaller cell's bands and phonon branches are folded into this one's zone, so a gap may be direct, or a state or mode lie at Γ, only by that folding.", "Each mass is that of one parabolic band with as many electrons and the same conductivity or Seebeck coefficient.", "The values without an axis are for grains of all orientations side by side.", "While one sign of carrier conducts, the coefficient depends on how the relaxation time changes with energy, and not on its length. The second set of values has scattering in proportion to the density of states, which in doped crystals missed measurements by more, nearly always falling short, and sometimes had the wrong sign.", "The highest power factor is sought among the dopings of 10¹⁷ to 10²¹ per cm³ that give the coefficient the carriers' own sign, and leave the Fermi level within 0.5 eV of the gap.", "Doping only moves the Fermi level in the static crystal's bands, which is crude at 10²¹ per cm³. Phonon drag and polarons are left out, and whether the crystal can be so doped or so heated isn't calculated.", "The remaining notes are on the crystal's structure and ground state.", "The gap in r²SCAN is typically 20 to 30% too narrow, by our tests."], "caution": "Some of these results are doubtful; see the notes after them.", "structure": {"cell": {"a": 4.261, "b": 8.492, "c": 8.517}, "sites": [["Mg", "1a", 0, 0, 0], ["Mg", "1e", 0, 0.5, 0], ["Mg", "2o", 0.5, 0.2507, 0], ["Mg", "2p", 0.5, 0.2558, 0.5], ["Mg", "2s", 0.5, 0, 0.2448], ["Mg", "2t", 0.5, 0.5, 0.2494], ["Mg", "4u", 0, 0.2529, 0.2471], ["Cd", "1c", 0, 0, 0.5], ["Zn", "1g", 0, 0.5, 0.5], ["O", "1b", 0.5, 0, 0], ["O", "1d", 0.5, 0, 0.5], ["O", "1f", 0.5, 0.5, 0], ["O", "1h", 0.5, 0.5, 0.5], ["O", "2m", 0, 0.2517, 0], ["O", "2n", 0, 0.264, 0.5], ["O", "2q", 0, 0, 0.2352], ["O", "2r", 0, 0.5, 0.2429], ["O", "4v", 0.5, 0.2497, 0.251]], "relaxed_in": "r²SCAN", "starting_structure": "a calculated one from the Alexandria database"}, "values": {"net_doping_per_cm3": [1e+18, 1e+19, 1e+20, 1e+21], "seebeck_coefficient_microvolt_per_K": {"300 K": [-358, -172, -49, null], "600 K": [-448, -255, -94, null], "900 K": [-502, -306, -131, null]}, "seebeck_coefficient_with_scattering_by_density_of_states_microvolt_per_K": {"300 K": [-314, -134, -30, null], "600 K": [-401, -209, -61, null], "900 K": [-452, -257, -89, null]}, "seebeck_coefficient_by_axis_microvolt_per_K": {"a": {"300 K": [-359, -173, -50, null], "600 K": [-449, -256, -95, null], "900 K": [-504, -308, -133, null]}, "b": {"300 K": [-358, -172, -50, null], "600 K": [-449, -255, -95, null], "900 K": [-503, -307, -132, null]}, "c": {"300 K": [-358, -172, -48, null], "600 K": [-447, -253, -92, null], "900 K": [-499, -303, -127, null]}}, "conductivity_over_relaxation_time_1e18_per_ohm_m_s": {"300 K": [0.079, 0.79, 7.3, null], "600 K": [0.077, 0.76, 7.2, null], "900 K": [0.075, 0.74, 7.1, null]}, "conductivity_over_relaxation_time_by_axis_1e18_per_ohm_m_s": {"a": {"300 K": [0.083, 0.82, 7.7, null], "600 K": [0.08, 0.8, 7.6, null], "900 K": [0.078, 0.78, 7.5, null]}, "b": {"300 K": [0.081, 0.8, 7.5, null], "600 K": [0.079, 0.78, 7.4, null], "900 K": [0.076, 0.76, 7.3, null]}, "c": {"300 K": [0.075, 0.74, 6.8, null], "600 K": [0.072, 0.71, 6.6, null], "900 K": [0.069, 0.68, 6.4, null]}}, "fermi_level_above_the_conduction_band_bottom_eV": {"300 K": [-0.04, 0.03, 0.21, null], "600 K": [-0.14, -0.01, 0.2, null], "900 K": [-0.26, -0.07, 0.18, null]}, "conductivity_mass_in_electron_masses": {"300 K": [0.36, 0.36, 0.38, null], "600 K": [0.37, 0.37, 0.39, null], "900 K": [0.38, 0.38, 0.4, null]}, "seebeck_mass_in_electron_masses": {"300 K": [0.35, 0.35, 0.36, null], "600 K": [0.35, 0.35, 0.36, null], "900 K": [0.36, 0.36, 0.36, null]}, "highest_power_factor_over_relaxation_time_1e10_W_per_m_K2_s": {"300 K": 2.4, "600 K": 6.8, "900 K": 12}, "doping_at_that_power_factor_per_cm3": {"300 K": 2e+19, "600 K": 5e+19, "900 K": 9e+19}, "seebeck_coefficient_at_that_power_factor_microvolt_per_K": {"300 K": -135, "600 K": -135, "900 K": -136}, "gap_of_these_bands_eV": 4.1}, "ground_state": {"method": "r²SCAN", "program": "dft", "energy_above_hull_meV_per_atom": 37, "magnetic_order": "none"}, "notes_on_the_results": {"notes": ["The bands are r²SCAN's, corrected by a fit to HSE06's own levels at 38 k-points. Near the edges the fit misses a point that is left out of it by about 1 meV, on average.", "The bands have a gap of 4.10 eV, against a gap of 3.12 eV in r²SCAN with spin–orbit coupling.", "Within 0.3 eV of their bottom, the conduction bands have minima at Γ (one valley).", "The sums count the calculated bands' states within 1.2 eV of the band edges, with BoltzTraP2's limit on the Fermi function's argument (fd._FD_XMAX) set to 60. For the second set, our script finds the mean squared velocity at each energy in bins of 0.005 meV, on up to eight randomly shifted k-meshes.", "BoltzTraP2 interpolated the bands from 362 k-points that symmetry leaves distinct, and misses further points near the edges by about 1 meV. The crystal's lattice planes lie up to 8.5 Å apart, so each k-point near a band edge was put on a line of 12 across the zone, at right angles to those planes. As a check, the sums were repeated with lines of half as many, and with a Fourier series that is smoother from one line to the next, each time with other random shifts. That changes the given tables of Seebeck coefficients and conductivities by 1% or less, with a coefficient's size taken as at least 86 μV/K and at most 500.", "A null Seebeck coefficient at one doping is where the Fermi level would lie over 0.5 eV beyond the gap, which wasn't calculated."]}, "run_times": {"this_property": ["r²SCAN+SOC single point with band energies, 6 runs (32 atoms, 32 k-points): from 21 s (bands at 8 k-points) to 65 s (bands at 57 k-points) on 16 vCPUs (AMD EPYC), summing to 4.2 min.", "Gaussian-process model of a hybrid's correction to the bands, 3 runs: 1 s each on 4 vCPUs (AMD EPYC), summing to 3 s.", "HSE06+SOC single point with band energies, 5 runs (32 atoms, 12 k-points, bands at 6 k-points, light settings): 49 to 80 s each on 32 vCPUs (AMD EPYC), summing to 5.4 min.", "r²SCAN+SOC single point with band energies, 3 runs (32 atoms, 32 k-points): from 59 s to 2.3 min (both of those: bands at 58 k-points) on 16 vCPUs (Intel Xeon), summing to 5.3 min.", "BoltzTraP2, band interpolation and Boltzmann transport, 3 runs (32 atoms, 3 bands): from 5 s (362 irreducible k-points) to 8 s (282 irreducible k-points) on 4 vCPUs (AMD EPYC), summing to 20 s.", "BoltzTraP2, band interpolation and search for valleys (32 atoms, 3 bands, 193 irreducible k-points): 2 s on 4 vCPUs (AMD EPYC).", "Together these used 5.4 vCPU-hours."]}}